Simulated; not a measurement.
{"formula": "Ba2Pd6BP", "space_group": "R-3m", "property": "electric field gradients and quadrupole couplings", "method": {"name": "r²SCAN", "program": "dft", "known_error": "In our tests on 74 crystals, 83 quadrupole couplings of various elements lay typically 10% from the measured ones, and within 25% four times in five, though small ones can be far off."}, "notes": ["The gradients are for atoms at rest. Vzz is the tensor's principal value of largest size. A coupling is the size of eQVzz/h, for the isotope's tabulated quadrupole moment Q (Stone, IAEA, INDC(NDS)-0833, 2021)."], "caution": "Some of these results are doubtful; see the notes after them.", "structure": {"cell": {"a": 6.106, "c": 17.622}, "sites": [["Ba", "6c", 0, 0, 0.2193], ["Pd", "18h", 0.1537, 0.8463, 0.6087], ["B", "3a", 0, 0, 0], ["P", "3b", 0, 0, 0.5]], "relaxed_in": "r²SCAN", "starting_structure": "a calculated one from the Alexandria database"}, "values": {"sites": {"Ba": {"Vzz_1e21_V_per_m2": -3.29, "asymmetry": 0.0, "isotope": "137Ba", "quadrupole_coupling_size_MHz": 18.8, "highest_NQR_line_MHz": 9.38}, "Pd": {"Vzz_1e21_V_per_m2": null}, "B": {"Vzz_1e21_V_per_m2": 0.59, "asymmetry": 0.0, "Vzz_axis": "along c", "isotope": "11B", "quadrupole_coupling_size_MHz": 0.578, "highest_NQR_line_MHz": 0.289}, "P": {"Vzz_1e21_V_per_m2": -0.76, "asymmetry": 0.0}}}, "ground_state": {"method": "r²SCAN", "program": "dft", "energy_above_hull_meV_per_atom": 70, "magnetic_order": "none"}, "notes_on_the_results": {"notes": ["In 10²¹ V/m², Vzz comes out as −8.54 (asymmetry 0.09) at Pd. That isn't given as a value, since it's what is left of large parts that cancel, on which our codes have disagreed.", "By Löwdin's projections, B's p orbital along the axis of Vzz holds 0.79 electrons, and the two across it 0.89 each on average. These counts move charge from anions to cations, so they compare only between sites with like neighbours, and to about 0.03 electron. In our tests an imbalance of under 0.2 electron followed the gradient poorly.", "At Ba and P, a coarser mesh of k-points may change the gradient by up to a quarter, or by 0.04 × 10²¹ V/m² where it is small."]}, "run_times": {"this_property": ["r²SCAN single point with electric field gradients, 2 runs (10 atoms): 12 s (11×11×11 k-mesh) and 20 s (2,646 k-points) on 16 vCPUs (AMD EPYC).", "r²SCAN single point (10 atoms, 448 k-points): 24 s on 4 vCPUs (AMD EPYC).", "Together these used 10 vCPU-minutes."]}}